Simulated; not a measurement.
{"formula": "Cu4Au", "space_group": "Immm", "property": "optical response and colour of a metal", "method": {"name": "r²SCAN", "program": "dft", "known_error": "In our tests on 21 metals, its reflectance near 633 nm missed the measured one by 4 percentage points in the median, but by 19 to 28 in copper, TiN and AuAl₂, and in an earlier test by 38 in VN."}, "notes": ["The spectrum is that of independent particles, without local fields or spin–orbit coupling. The free electrons' damping isn't calculated, but taken as 0.1 eV. The transitions between bands are smeared by 0.1 eV, and their lifetimes, which would smooth peaks and dips, are left out.", "A reflectance is a flat surface's at normal incidence, and the colour is that of its mirror reflection in daylight. They and ε are means over polarisations. The film is free-standing and has that mean ε, and the sunlight is AM1.5G. The sphere is far smaller than the wavelength, and a value for a range is a mean over photon energy.", "r²SCAN puts the filled d bands of Cu and Au too high, so any transitions from them begin too low, in a true metal by some tenths of an eV.", "The lowest plasmon is taken as the first energy at which ε₁ rises through zero with an ε₂ under 2, or under 5 if that zero is sharp.", "The remaining notes are on the crystal's structure and ground state.", "Another structure of this formula, one from Alexandria in space group I4/m, lies 15 meV per atom below the crystal."], "values": {"unscreened_plasma_energy_of_free_electrons_eV": 7.97, "least_unscreened_plasma_energy_over_polarisations_eV": 7.52, "polarisation_of_plasmon_and_onset": "none, as they are those of the mean ε", "lowest_plasmon_eV": null, "interband_onset_eV": null, "reflectance_percent": {"450 nm": 58, "550 nm": 65, "633 nm": 70, "650 nm": 71}, "permittivity_at_633_nm": {"ε1": -11, "ε2": 9.5}, "interband_ε2": {"0.5 eV": 79, "0.75 eV": 24, "1 eV": 10, "1.25 eV": 4.6, "1.5 eV": 3.0, "2 eV": 8.8, "3 eV": 6.6, "5 eV": 6.0}, "plasmonic_quality_−ε1/ε2_at_633_nm": 1.1, "colour_CIELAB": {"L*": 85, "a*": 1, "b*": 7, "C*": 7}, "sunlight_absorbed_by_an_opaque_piece_percent": 21, "daylight_through_a_10_nm_film_percent": 38, "width_of_hyperbolic_range_eV": 0.0, "absorption_of_a_small_sphere_in_water_um2_per_um3": {"400 to 700 nm": 27, "700 to 1350 nm": 1.8}, "mean_interband_ε2_from_800_to_2500_nm": 18}, "structure": {"cell": {"a": 2.684, "b": 3.514, "c": 13.515}, "sites": [["Cu", "4i", 0, 0, 0.2032], ["Cu", "4i", 0, 0, 0.3879], ["Au", "2a", 0, 0, 0]], "relaxed_in": "r²SCAN", "starting_structure": "a calculated one from the Alexandria database"}, "ground_state": {"method": "r²SCAN", "program": "dft", "energy_above_hull_meV_per_atom": 26, "magnetic_order": "none"}, "notes_on_the_results": {"notes": ["The free electrons' plasma energy is 7.97 eV (7.5 along a, 8.0 along b and 8.3 along c). The mean ε₁ first rises through zero at 8.82 eV, but with an ε₂ of 2.6 that is too damped to count as a plasmon. With such a loss a zero counts only if its width is under a fifth of its energy, and this one's width is more than that energy. The mean ε has no plasmon up to 23 eV.", "Up to 8 eV, the mean ε₂ of the transitions between bands has a local peak of 8.8 at 2.1 eV. It is already over 1 at 0.3 eV, the lowest energy that is looked at, so no onset is given.", "At 633 nm, depending on the polarisation, it reflects 71% along a, 68% along b and 71% along c, a contrast of 3 points.", "The absorption of a small sphere of it in water has no strong, clear peak between 0.5 and 5 eV, but rises to 83 μm² per μm³ by 5 eV. The sphere's plasmon needs ε₁ near −3.5 and a small ε₂."]}, "run_times": {"this_property": ["r²SCAN single point with independent-particle optics (5 atoms, 960 k-points, 71 bands, k·p interpolation between the k-points): 85 s on 4 vCPUs (AMD EPYC)."]}}